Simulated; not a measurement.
{"material": "I4/mmm In(101) on C2/m As₂Te₃(100)", "family": "metals on semiconductors and insulators", "design": {"substrate": "As2Te3", "film": "In", "fit": 1}, "method": "One abrupt interface between two stoichiometric slabs in vacuum, at 0 K, with the film strained to the substrate. Indices are on the axes of each space group's standard setting. Each crystal was relaxed beforehand in r²SCAN+rVV10 in VASP. The learned potential PET-MAD ranked its faces and endings, and with D3 chose the arrangement, and but for magnetic metals and some other magnets set the film's thinning and inner displacements and each slab's far face, which DFT holds as they are. r²SCAN+rVV10 in our DFT code (PAW, 480 eV, dipole correction) relaxed up to 6 Å on each side of the interface, and the same atoms of each slab alone, for up to three pairs of endings. The values are those of the pair with the highest work of separation less the cost of its two cuts, which is the potential's less what the bare slabs gain in DFT. Band edges are those of the unstrained bulk crystals in HSE06, plus any spin–orbit shift from r²SCAN in VASP, lined up by the atoms' potentials in each slab's middle, and followed to the interface along any field there.", "check_against_measurements": {"summary": "The barriers were compared with published measurements on 249 pairs, whatever face was measured and with a pair's two barriers related by its measured gap, and were 0.45 eV off for electrons and 0.53 for holes (root mean square), with the largest misses on wide gaps. Their differences between two substrates under one metal beat predicting none, though for electrons only narrowly without the gaps of over 5 eV, but those between two metals on one substrate didn't: they were 0.44 eV off against 0.38, though 70% of those measured at 0.2 eV or more had the right sign. The works were compared with those of 62 pairs, mostly from liquid drops on ceramics or glass and then raised by 28% (the median by which the solid metals' calculated surface energies exceed their liquids' measured surface tensions), and were 0.76 J/m² too high on average, most of all on nitrides, SiC and diamond, and their differences were worse than predicting none (1.04 against 0.54 J/m²). The dipole is unchecked. Where two metals' barriers were calculated to differ by 0.65 eV or more, the measured difference was typically a third of that, so a ranking of metals is the calculation's, and may not hold in real contacts. The 25 electron barriers that were calculated at 0.6 eV or less, with 1.5 eV or more for holes, were 0.5 eV too low on average. About a fifth of the library was added after this comparison: most of its magnets, ordered alloys and semimetals, every crystal of over 24 atoms, and those with Pr, Nd or a noble gas. Eleven electron barriers with those metals, seven of them Cr's, were then 0.77 eV off, or 0.43 without Cr on BN, which was 2.2 eV too low. Three more were stopped unfinished.", "properties": {"electron barrier": {"bar": "missed, with an error in a change of substrate of 0.63 eV, against a bar of 0.40 and 1.31 for predicting no change", "least_change_taken_as_resolved": "0.65 eV"}, "hole barrier": {"bar": "missed, with an error in a change of substrate of 0.80 eV, against a bar of 0.40 and 1.71 for predicting no change", "least_change_taken_as_resolved": "0.8 eV"}}, "failed": {"a barrier's change between two metals on one substrate": "an error of 0.44 eV, against a bar of 0.40 and 0.38 for predicting no change", "work of separation": "an error in a change of 1.04 J/m², against a bar of 0.45 and 0.54 for predicting no change"}}, "warnings": ["Spin–orbit coupling may close or invert As₂Te₃'s gap, which these edges don't allow for, so they may be out by a few tenths of an eV.", "Nothing tests how far the two crystals would react in time, or whether this interface could be grown. Other faces, endings or oxygen contents can give very different values."], "caution": "Some of these results are doubtful; see the notes after them.", "substrate": {"formula": "As2Te3", "space_group": "C2/m", "face": "(100)", "cells_in_the_ending": 1, "outer_planes_before_relaxing": "Te, AsTe at 1.3 Å, AsTe at 2.6 Å", "on_the_relaxed_bare_face": "each element's outermost atom lies at a depth of 0.0 Å for Te and 1.2 Å for As", "hse06_gap_eV": 0.67, "r2scan_rvv10_gap_without_spin_orbit_coupling_eV": 0.57, "spin_orbit_coupling_included": true, "bare_ionisation_energy_eV": 4.88, "bare_electron_affinity_eV": 4.22}, "film": {"formula": "In", "space_group": "I4/mmm", "face": "(101)", "cells_in_the_ending": 1, "outer_planes_before_relaxing": "In, In at 2.7 Å", "note": "The lattice lengths are the unstrained crystal's, and the bare levels the strained film's.", "bare_work_function_eV": 3.89}, "fit": "12 cells of In(101) on 3 of As₂Te₃(100), with [010] along [001], in 120.9 Å² and 180 atoms; the film is strained by +4.7% and +1.0% in the plane and −4.7% along its normal", "values": {"electron_barrier_eV": 0.09, "hole_barrier_eV": 0.58, "work_of_separation_J_per_m2": 0.45, "shortest_distance_across_A": 2.84, "interface_dipole_eV": -0.41}, "standard_errors": {"electron_barrier_eV": 0.2, "hole_barrier_eV": 0.2, "interface_dipole_eV": 0.2}, "definitions": {"electron_barrier_eV": "The substrate's conduction edge less the Fermi level.", "hole_barrier_eV": "The Fermi level less the substrate's valence edge.", "work_of_separation_J_per_m2": "The energy to part the interface into two relaxed slabs, with the film still strained.", "shortest_distance_across_A": "The shortest distance between an atom of the substrate and one of the film.", "interface_dipole_eV": "How far joining raises the film's levels against the substrate's, from where a common vacuum level puts them.", "standard_errors": "Rough allowances for tied endings, a field in a slab, charge in r²SCAN's bands or a semimetal's gap on the k-mesh. They aren't statistical, and leave out the method's own error."}, "search": ["the learned potential PET-MAD, with D3's dispersion, relaxed 32 placings, and has a work of separation of 0.49 J/m² for this one", "As₂Te₃ ends, before relaxing and in one cell of its face, in Te, AsTe at 1.3 Å, AsTe at 2.6 Å"], "other_endings": [], "bonding": "shortest distance across 2.84 Å (In–As, the film's atom first); contacts within 1.17 times their covalent radii and 0.7 Å of both atoms' shortest: In–As 0.8 per nm² at 2.84 Å, In–Te 7.4 per nm² at 2.99–3.26 Å", "structure": {"cell_A": [[0.0, 10.022, 0.0], [-12.065, 0.0, 0.0], [0.0, 0.0, 53.76]], "symbols": "Te As Te As Te Te As Te As Te Te As Te As Te Te As Te As Te Te As Te As Te Te As Te As Te Te As Te As Te Te As Te As Te Te As Te As Te Te As Te As Te Te As Te As Te Te As Te As Te Te As Te As Te Te As Te As Te Te As Te As Te Te As Te As Te Te As Te As Te Te As Te As Te Te As Te As Te Te As Te As Te Te As Te As Te Te As Te As Te Te As Te As Te Te As Te As Te In In In In In In In In In In In In In In In In In In In In In In In In In In In In In In In In In In In In In In In In In In In In In In In In In In In In In In In In In In In In", "substrate_atoms": 120, "positions_from_the_learned_potential_A": [[-6.03, 5.13, 6.71], [-8.04, 6.5, 7.91], [-4.03, 1.83, 8.12], [-6.04, 3.48, 9.25], [-6.04, 8.78, 9.56], [-4.02, 5.36, 10.27], [-8.05, 0.61, 10.58], [-6.04, 2.27, 11.7], [-6.03, 7.55, 11.88], [-8.04, 8.96, 13.09], [-4.02, 4.61, 14.08], [-6.03, 6.02, 15.29], [-6.03, 1.3, 15.46], [-4.02, 2.95, 16.57], [-4.02, 8.18, 16.84], [-6.03, 4.8, 17.63], [-6.03, 0.01, 17.9], [-4.02, 1.66, 19.01], [-4.02, 6.96, 19.18], [-6.03, 8.37, 20.39], [-6.03, 4.02, 21.38], [-8.04, 5.43, 22.59], [-4.02, 0.71, 22.76], [-6.03, 2.36, 23.87], [-6.03, 7.59, 24.14], [-4.02, 4.21, 24.93], [-8.04, 9.44, 25.2], [-6.03, 1.07, 26.31], [-6.03, 6.37, 26.49], [-8.04, 7.78, 27.69], [-4.02, 3.43, 28.68], [-6.05, 4.81, 29.89], [-6.03, 0.14, 30.06], [-4.04, 1.7, 31.17], [-4.02, 6.96, 31.33], [-6.04, 3.59, 32.34], [-6.16, 8.59, 32.47], [-4.08, 0.38, 33.69], [-4.01, 5.46, 33.54], [-6.05, 6.92, 34.88], [-2.01, 5.13, 6.71], [-4.02, 6.5, 7.91], [-0.01, 1.83, 8.12], [-2.02, 3.48, 9.25], [-2.02, 8.78, 9.56], [-0.0, 5.36, 10.27], [-4.03, 0.61, 10.58], [-2.02, 2.27, 11.7], [-2.01, 7.55, 11.88], [-4.02, 8.96, 13.09], [-0.0, 4.61, 14.08], [-2.01, 6.02, 15.29], [-2.01, 1.3, 15.46], [-0.0, 2.95, 16.57], [-0.0, 8.18, 16.84], [-2.01, 4.8, 17.63], [-2.01, 0.01, 17.9], [-0.0, 1.66, 19.01], [-0.0, 6.96, 19.18], [-2.01, 8.37, 20.39], [-2.01, 4.02, 21.38], [-4.02, 5.43, 22.59], [-0.0, 0.71, 22.76], [-2.01, 2.36, 23.87], [-2.01, 7.59, 24.14], [-0.0, 4.21, 24.93], [-4.02, 9.44, 25.2], [-2.01, 1.07, 26.31], [-2.01, 6.37, 26.49], [-4.02, 7.78, 27.69], [-0.0, 3.43, 28.68], [-2.01, 4.95, 29.56], [-2.0, 0.12, 30.09], [-12.05, 1.67, 31.19], [-0.03, 6.96, 31.33], [-2.01, 3.71, 32.27], [-2.04, 8.75, 32.49], [-12.02, 0.36, 33.68], [-0.06, 5.44, 33.53], [-2.05, 7.02, 34.93], [-10.06, 5.13, 6.71], [-0.0, 6.5, 7.91], [-8.05, 1.83, 8.12], [-10.06, 3.48, 9.25], [-10.06, 8.78, 9.56], [-8.05, 5.36, 10.27], [-0.01, 0.61, 10.58], [-10.06, 2.27, 11.7], [-10.05, 7.55, 11.88], [-12.06, 8.96, 13.09], [-8.04, 4.61, 14.08], [-10.05, 6.02, 15.29], [-10.05, 1.3, 15.46], [-8.04, 2.95, 16.57], [-8.04, 8.18, 16.84], [-10.05, 4.8, 17.63], [-10.05, 0.01, 17.9], [-8.04, 1.66, 19.01], [-8.04, 6.96, 19.18], [-10.05, 8.37, 20.39], [-10.05, 4.02, 21.38], [-12.06, 5.43, 22.59], [-8.04, 0.71, 22.76], [-10.05, 2.36, 23.87], [-10.05, 7.59, 24.14], [-8.04, 4.21, 24.93], [-12.06, 9.44, 25.2], [-10.05, 1.07, 26.31], [-10.05, 6.37, 26.49], [-12.06, 7.78, 27.69], [-8.04, 3.43, 28.68], [-10.04, 4.81, 29.88], [-10.07, 0.11, 30.08], [-8.04, 1.65, 31.2], [-8.04, 7.02, 31.27], [-10.05, 3.62, 32.36], [-9.99, 8.57, 32.46], [-8.06, 0.35, 33.64], [-8.06, 5.17, 33.67], [-10.0, 6.85, 34.87], [-6.03, 3.17, 47.05], [-4.99, 1.49, 44.42], [-6.96, 1.5, 41.91], [-6.47, 3.42, 39.27], [-5.01, 4.12, 36.59], [-12.06, 3.17, 47.05], [-11.02, 1.49, 44.42], [-0.93, 1.5, 41.91], [-0.35, 2.94, 39.25], [-11.12, 4.19, 36.55], [-3.01, 1.5, 47.05], [-1.97, 9.85, 44.42], [-3.95, 9.85, 41.91], [-3.81, 1.73, 39.22], [-2.02, 2.21, 34.85], [-6.03, 9.86, 47.05], [-4.99, 8.18, 44.42], [-6.96, 8.18, 41.91], [-6.23, 9.83, 39.32], [-6.07, 1.23, 36.32], [-9.04, 1.5, 47.05], [-8.0, 9.85, 44.42], [-9.98, 9.85, 41.91], [-8.95, 1.43, 39.23], [-8.24, 3.3, 35.84], [-12.06, 9.86, 47.05], [-11.02, 8.18, 44.42], [-0.93, 8.18, 41.91], [-11.79, 9.85, 39.5], [-10.49, 1.13, 36.45], [-3.01, 8.18, 47.05], [-1.97, 6.51, 44.42], [-3.95, 6.51, 41.91], [-2.76, 8.3, 39.34], [-1.75, 0.7, 37.36], [-6.03, 6.51, 47.05], [-4.99, 4.83, 44.42], [-6.96, 4.84, 41.91], [-5.57, 6.77, 39.3], [-4.24, 8.8, 36.67], [-9.04, 8.18, 47.05], [-8.0, 6.51, 44.42], [-9.98, 6.51, 41.91], [-9.18, 7.95, 39.38], [-8.25, 9.01, 36.68], [-12.06, 6.51, 47.05], [-11.02, 4.83, 44.42], [-0.93, 4.84, 41.91], [-0.16, 6.4, 39.18], [-11.92, 8.31, 36.78], [-3.01, 4.84, 47.05], [-1.97, 3.16, 44.42], [-3.95, 3.17, 41.91], [-3.05, 4.88, 39.4], [-1.99, 4.57, 36.65], [-9.04, 4.84, 47.05], [-8.0, 3.16, 44.42], [-9.98, 3.17, 41.91], [-9.64, 4.56, 39.27], [-7.68, 5.93, 37.41]], "relaxed_positions_A": [[-6.03, 5.13, 6.71], [-8.04, 6.5, 7.91], [-4.03, 1.83, 8.12], [-6.04, 3.48, 9.25], [-6.04, 8.78, 9.56], [-4.02, 5.36, 10.27], [-8.05, 0.61, 10.58], [-6.04, 2.27, 11.7], [-6.03, 7.55, 11.88], [-8.04, 8.96, 13.09], [-4.02, 4.61, 14.08], [-6.03, 6.02, 15.29], [-6.03, 1.3, 15.46], [-4.02, 2.95, 16.57], [-4.02, 8.18, 16.84], [-6.03, 4.8, 17.63], [-6.03, 0.01, 17.9], [-4.02, 1.66, 19.01], [-4.02, 6.96, 19.18], [-6.03, 8.37, 20.39], [-6.03, 4.02, 21.38], [-8.04, 5.43, 22.59], [-4.02, 0.71, 22.76], [-6.03, 2.36, 23.87], [-6.03, 7.59, 24.14], [-4.02, 4.21, 24.93], [-8.04, 9.44, 25.2], [-6.03, 1.07, 26.31], [-6.03, 6.37, 26.49], [-8.04, 7.78, 27.69], [-4.02, 3.43, 28.68], [-6.02, 4.84, 29.93], [-6.01, 0.12, 30.0], [-4.06, 1.7, 31.13], [-4.03, 6.91, 31.29], [-6.04, 3.53, 32.27], [-6.16, 8.55, 32.39], [-4.08, 0.37, 33.64], [-4.02, 5.51, 33.56], [-6.06, 6.9, 34.84], [-2.01, 5.13, 6.71], [-4.02, 6.5, 7.91], [-0.01, 1.83, 8.12], [-2.02, 3.48, 9.25], [-2.02, 8.78, 9.56], [-0.0, 5.36, 10.27], [-4.03, 0.61, 10.58], [-2.02, 2.27, 11.7], [-2.01, 7.55, 11.88], [-4.02, 8.96, 13.09], [0.0, 4.61, 14.08], [-2.01, 6.02, 15.29], [-2.01, 1.3, 15.46], [0.0, 2.95, 16.57], [0.0, 8.18, 16.84], [-2.01, 4.8, 17.63], [-2.01, 0.01, 17.9], [0.0, 1.66, 19.01], [0.0, 6.96, 19.18], [-2.01, 8.37, 20.39], [-2.01, 4.02, 21.38], [-4.02, 5.43, 22.59], [0.0, 0.71, 22.76], [-2.01, 2.36, 23.87], [-2.01, 7.59, 24.14], [0.0, 4.21, 24.93], [-4.02, 9.44, 25.2], [-2.01, 1.07, 26.31], [-2.01, 6.37, 26.49], [-4.02, 7.78, 27.69], [0.0, 3.43, 28.68], [-2.01, 4.95, 29.66], [-2.01, 0.1, 30.04], [-12.06, 1.69, 31.15], [-0.02, 6.91, 31.31], [-2.02, 3.67, 32.26], [-2.03, 8.8, 32.47], [-12.01, 0.34, 33.64], [-0.08, 5.47, 33.55], [-2.06, 7.02, 34.94], [-10.06, 5.13, 6.71], [-0.0, 6.5, 7.91], [-8.05, 1.83, 8.12], [-10.06, 3.48, 9.25], [-10.06, 8.78, 9.56], [-8.05, 5.36, 10.27], [-0.01, 0.61, 10.58], [-10.06, 2.27, 11.7], [-10.05, 7.55, 11.88], [-12.06, 8.96, 13.09], [-8.04, 4.61, 14.08], [-10.05, 6.02, 15.29], [-10.05, 1.3, 15.46], [-8.04, 2.95, 16.57], [-8.04, 8.18, 16.84], [-10.05, 4.8, 17.63], [-10.05, 0.01, 17.9], [-8.04, 1.66, 19.01], [-8.04, 6.96, 19.18], [-10.05, 8.37, 20.39], [-10.05, 4.02, 21.38], [-12.06, 5.43, 22.59], [-8.04, 0.71, 22.76], [-10.05, 2.36, 23.87], [-10.05, 7.59, 24.14], [-8.04, 4.21, 24.93], [-12.06, 9.44, 25.2], [-10.05, 1.07, 26.31], [-10.05, 6.37, 26.49], [-12.06, 7.78, 27.69], [-8.04, 3.43, 28.68], [-10.06, 4.82, 29.9], [-10.1, 0.1, 30.03], [-8.03, 1.66, 31.13], [-8.04, 6.97, 31.24], [-10.06, 3.56, 32.3], [-9.96, 8.54, 32.38], [-8.05, 0.31, 33.57], [-8.08, 5.14, 33.74], [-10.0, 6.82, 34.88], [-6.01, 3.2, 47.07], [-4.97, 1.52, 44.44], [-6.95, 1.52, 41.93], [-6.51, 3.41, 39.34], [-5.03, 4.03, 36.62], [-12.04, 3.2, 47.07], [-11.0, 1.52, 44.44], [-0.91, 1.52, 41.93], [-0.41, 2.98, 39.28], [-11.15, 4.12, 36.56], [-2.99, 1.53, 47.07], [-1.95, 9.87, 44.44], [-3.93, 9.88, 41.93], [-3.83, 1.73, 39.28], [-2.01, 2.15, 34.86], [-6.01, 9.88, 47.07], [-4.97, 8.2, 44.44], [-6.95, 8.21, 41.93], [-6.31, 9.86, 39.37], [-6.11, 1.14, 36.43], [-9.02, 1.53, 47.07], [-7.98, 9.87, 44.44], [-9.96, 9.88, 41.93], [-8.98, 1.49, 39.37], [-8.21, 3.31, 35.91], [-12.04, 9.88, 47.07], [-11.0, 8.2, 44.44], [-0.91, 8.21, 41.93], [-11.77, 9.88, 39.57], [-10.43, 1.1, 36.64], [-2.99, 8.21, 47.07], [-1.95, 6.53, 44.44], [-3.93, 6.54, 41.93], [-2.73, 8.38, 39.42], [-1.76, 0.73, 37.44], [-6.01, 6.54, 47.07], [-4.97, 4.86, 44.44], [-6.95, 4.87, 41.93], [-5.51, 6.82, 39.35], [-4.24, 8.73, 36.72], [-9.02, 8.21, 47.07], [-7.98, 6.53, 44.44], [-9.96, 6.54, 41.93], [-9.16, 7.95, 39.4], [-8.25, 8.9, 36.68], [-12.04, 6.54, 47.07], [-11.0, 4.86, 44.44], [-0.91, 4.87, 41.93], [-0.16, 6.46, 39.24], [-11.92, 8.33, 36.83], [-2.99, 4.87, 47.07], [-1.95, 3.19, 44.44], [-3.93, 3.2, 41.93], [-2.96, 4.96, 39.45], [-2.03, 4.53, 36.66], [-9.02, 4.87, 47.07], [-7.98, 3.19, 44.44], [-9.96, 3.2, 41.93], [-9.68, 4.61, 39.3], [-7.58, 5.85, 37.51]], "largest_force_eV_per_A": 0.027}, "notes_on_the_results": {"known_limit": "Against measurements of liquid metals on crystals with a gap, this method's works of separation did worse than predicting no change. They are those of ideal, clean faces, and can be many times the measured ones, above all on diamond, SiC and nitrides. Our DFT code often warns that a k-mesh, which is shifted off Γ, lacks the crystal's symmetry. For 107 bulk crystals with that warning, the HSE06 gaps were within 0.1 eV of VASP's. Its effect on the slabs is untested. ", "warnings": ["The Fermi level has reached r²SCAN's own conduction band, whose carriers hold it back, so the barriers are less sure. The edges are read just behind the relaxed atoms.", "The joined cell has rearranged, moving an atom of In in In by 2.2 Å, and another search could end elsewhere.", "The calculated cell of In differs in shape from its measured one by over 5%, so the fit and the strains may not be the real crystal's.", "In the joined cell, through much of the slab of In, some distances between neighbours have changed by about 0.4 Å beyond any strain, so it may no longer have the structure that is named."]}, "run_times": ["structure search with the learned potential PET-MAD and D3 (180 atoms): 362 s on 16 vCPUs (AMD EPYC).", "r²SCAN+rVV10 potentials and edges of a bulk crystal in our DFT code (10 atoms): 6 s on 16 vCPUs (AMD EPYC).", "HSE06 band edges of a bulk crystal in our DFT code (10 atoms): 19 s on 16 vCPUs (AMD EPYC).", "r²SCAN+rVV10 relaxation of a slab in our DFT code, 3 runs (60 to 180 atoms): 129 to 1,096 s each on 16 vCPUs (AMD EPYC, Intel Xeon).", "r²SCAN+rVV10 single point of a slab in our DFT code (180 atoms): 571 s on 60 vCPUs (Intel Xeon).", "r²SCAN+rVV10 single point of a slab in our DFT code, 2 runs (60 to 120 atoms): 234 to 355 s each on 16 vCPUs (Intel Xeon)."]}